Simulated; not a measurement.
{"formula": "Fe15GaAl4", "space_group": "P4/mmm", "property": "electric field gradients and quadrupole couplings", "method": {"name": "r²SCAN", "program": "dft", "known_error": "In our tests on 74 crystals, none a known magnet or with a U, 83 quadrupole couplings lay typically 10% from the measured ones, but small ones can be far off, and in four salts with nearly degenerate d orbitals Fe's Mössbauer splittings were mostly 1.6 to 3 times too large."}, "notes": ["The gradients are for atoms at rest. Vzz is the tensor's principal value of largest size. A coupling is the size of eQVzz/h, for the isotope's tabulated quadrupole moment Q (Stone, IAEA, INDC(NDS)-0833, 2021). A site's number counts its element's sites in the structure's order.", "The gradients are those of the magnetic state, whose order, uneven filling of the orbitals or slight distortion can give a site a gradient or an asymmetry that the structure's symmetry forbids. Where it makes a site's atoms differ, the largest is given. An NQR line leaves out the hyperfine field of that order, which would split it.", "The remaining notes are on the crystal's structure and ground state.", "r²SCAN puts the magnetic metals Cr, Fe and Co too low in energy beside many of their compounds, so one that has been made can seem unstable, most of all where that element is among its competing phases.", "r²SCAN can give a metal moments that are too large, or that the real one lacks, and can choose the wrong order."], "caution": "Some of these results are doubtful; see the notes after them.", "structure": {"cell": {"a": 3.661, "c": 18.03}, "sites": [["Fe", "1a", 0, 0, 0], ["Fe", "2e", 0, 0.5, 0.5], ["Fe", "2g", 0, 0, 0.1999], ["Fe", "2g", 0, 0, 0.4], ["Fe", "4i", 0, 0.5, 0.1001], ["Fe", "4i", 0, 0.5, 0.3], ["Ga", "1c", 0.5, 0.5, 0], ["Al", "2h", 0.5, 0.5, 0.2002], ["Al", "2h", 0.5, 0.5, 0.4]], "relaxed_in": "r²SCAN", "starting_structure": "a calculated one from the Alexandria database"}, "values": {"sites": {"Fe1": {"Vzz_1e21_V_per_m2": -5.69, "asymmetry": 0.0}, "Fe2": {"Vzz_1e21_V_per_m2": -5.31, "asymmetry": 0.05}, "Fe3": {"Vzz_1e21_V_per_m2": -4.78, "asymmetry": 0.0}, "Fe4": {"Vzz_1e21_V_per_m2": -4.83, "asymmetry": 0.0}, "Fe5": {"Vzz_1e21_V_per_m2": -5.71, "asymmetry": 0.02}, "Fe6": {"Vzz_1e21_V_per_m2": -5.26, "asymmetry": 0.05}, "Ga": {"Vzz_1e21_V_per_m2": 0.47, "asymmetry": 0.0, "isotope": "69Ga", "quadrupole_coupling_size_MHz": 1.93, "highest_NQR_line_MHz": 0.963}, "Al1": {"Vzz_1e21_V_per_m2": 0.08, "asymmetry": 0.0, "Vzz_axis": "along c", "isotope": "27Al", "quadrupole_coupling_size_MHz": 0.282, "highest_NQR_line_MHz": 0.085}, "Al2": {"Vzz_1e21_V_per_m2": 0.12, "asymmetry": 0.0, "Vzz_axis": "along c", "isotope": "27Al", "quadrupole_coupling_size_MHz": 0.438, "highest_NQR_line_MHz": 0.131}}}, "ground_state": {"method": "r²SCAN", "program": "dft", "energy_above_hull_meV_per_atom": 10, "magnetic_order": "ferromagnetic"}, "notes_on_the_results": {"notes": ["By Löwdin's projections, Al1's p orbital along the axis of Vzz holds 0.90 electrons, and the two across it 0.92 each on average; Al2's p orbital along the axis of Vzz holds 0.90 electrons, and the two across it 0.91 each on average. These counts move charge from anions to cations, so they compare only between sites with like neighbours, and to about 0.03 electron. In our tests an imbalance of under 0.2 electron followed the gradient poorly.", "At Fe1, Fe2, Fe3, Fe4, Fe5, Fe6 and Ga, a coarser mesh of k-points may change the gradient by up to a quarter, or by 0.04 × 10²¹ V/m² where it is small."]}, "run_times": {"this_property": ["r²SCAN single point with electric field gradients, 2 runs (20 atoms, spin-polarised): 84 s (864 k-points) and 85 s (392 k-points) on 16 vCPUs (AMD EPYC).", "r²SCAN single point (20 atoms, 900 k-points, spin-polarised): 2.1 min on 16 vCPUs (AMD EPYC).", "Together these used 79 vCPU-minutes."]}}